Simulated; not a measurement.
{"film": "amorphous In–Ga–Zn oxide (In:Ga:Zn = 3:1:1)", "defect": "one added H", "method": "Plane-wave PAW DFT in VASP 6.6.1, with the potentials In_d, Ga_d_GW, Zn, O and H, at 450 eV, in a periodic amorphous cell of about 72 metal atoms, made self-consistent at the one k-point (¼, ¼, ¼). Each run begins with a rough one in PBEsol, which in a charged cell gives a BRMIX warning, as it starts from neutral atoms. Every run is a single point at a structure that r²SCAN relaxed in our DFT code, in a cell that a learned potential had quenched. A defect's structure is a minimum from a search about one site. It needn't be the lowest there, nor its charge the stable one. The cell has one defect for about 100 O, and a uniform background cancels any charge. Its O are matched to the perfect film's by the least movement, which also names any vacant site, and a distance from the defect is from the nearest of that site and its H. r²SCAN and LAK are meta-GGAs, and HSE06 is a screened hybrid. A quadrupole coupling, as NMR sees it, is C_Q = eQV_zz/h, where V_zz is the largest principal value in size of the electric field gradient at the nucleus, with the atoms at rest and no spin. η is that tensor's asymmetry, from 0 to 1, and near 1 the sign of C_Q means little. Q is 2.85783 for ²H, −25.58 for ¹⁷O, 772 for ¹¹⁵In, 107 for ⁷¹Ga and 122 for ⁶⁷Zn, in mb (Pyykkö, Mol. Phys. 116, 1328, 2018), the last good to 8%. The cores are frozen, so their polarisation is left out. The atoms described are any H, any hydroxyl's O, the nearest metal to any H on metal and, where electrons are trapped, the nearby metal or pair of metals whose spheres gain most s electrons in r²SCAN. Beside an H, those must also match the metals that hold the electrons in our DFT code. If that leaves no O or no metal, the most changed one is added, which is that within 4 Å whose 1s level the defect moves most, up or down. In, Ga and Zn count as bonded to O within 2.65, 2.35 and 2.5 Å, and to H within 2.45, 2.2 and 2.25, and H to O within 1.3.", "film's_making": "The film is modelled by 8 cubic, periodic and stoichiometric cells of 168 atoms, with no surface and no hydrogen of their own. A learned potential cooled each from a melt, at 10 K/ps from 1,900 to 700 K, at no pressure. r²SCAN relaxed the cells to zero pressure, though a cube keeps a shear stress of about 1 GPa, and aged them: it put a vacancy (neutral, and +2) or a proton at each O, or a hydride beside each metal atom, relaxed, undid that and relaxed again, and kept any form that was over 0.04 eV lower with no O–O or metal–metal bond. A wider search can still find lower ones. A sputtered or ALD film isn't made so, and its structure may differ.", "known_errors": "Against PySCF's r²SCAN with all electrons in 11 small molecules, the gradients at In, Ga and Zn were on average 10 to 12% too small with the usual potentials, and 2 to 4% with semicore ones, which free the next s and p shells. With either they were about 4% too small at O, and 3% too large at H. In four cells of amorphous InGaZnO₄, semicore potentials raised In's by 10%, Ga's by 9% and Zn's by 4%. No value here is corrected for that. In five defects' cells with the usual potentials, a cutoff of 600 eV or four k-points moved an element's in r²SCAN by under 1% on average. No larger cell was tried, and no second code has repeated a film.", "lab_check": "Against seven measured couplings of Zn, Ga and O in crystalline oxides and hydroxides, r²SCAN's median miss was 20%, which misses our bar of 15%, LAK's 20% and HSE06's 18%. r²SCAN's were 20 to 26% too small at three Ga, 43% at the one Zn, and up to 17% too large at three O. With semicore potentials, which we tried afterwards, its median miss was 18%. We found none at In or H, or in a film.", "series": "Quadrupole couplings: added H atoms in amorphous In–Ga–Zn oxide (In:Ga:Zn = 3:1:1)", "cell": {"name": "cell 5, site 117", "atoms_with_no_defect": "In42 Ga14 Zn14 O98", "side_Å": 13.07, "film's_density_g/cm³": 6.27}, "charge": "−1", "hydrogen_is": "H on metal", "atoms_within_4_Å_of_the_defect_or_described_below,_by_their_numbers_in_this_cell,_xyz_in_Å": "H 168: 0.00 0.00 0.00; Zn 68: 0.58 0.12 -1.49; In 12: 1.06 0.45 1.45; O 104: -1.34 -1.59 0.42; O 136: 1.83 1.61 -1.24; O 127: -0.81 1.45 -2.20; O 108: 2.28 -1.31 1.14; O 117: 0.67 2.50 1.39; O 98: -0.45 -0.12 2.90; In 7: -2.01 2.09 -0.60; O 100: -2.22 1.79 1.43; O 88: 1.12 -0.87 -3.01; In 13: -2.24 -1.31 2.24; In 31: -3.00 -1.48 -0.92; O 93: -3.41 0.59 -1.16; O 107: -2.06 -1.39 -2.84; O 96: -0.20 -3.53 -1.44; In 17: -0.87 -3.67 0.67; In 10: 0.78 2.84 -2.56; Ga 43: 3.62 1.36 -0.95", "about_this_form": ["This form came from a search for H on metal, which usually isn't the lowest at this charge: in r²SCAN a hydroxyl beside a metal–metal bond is often lower."], "nuclei": [{"nucleus": "²H of atom 168", "is": "an H on metal", "neighbours_(and_how_many_O_each_metal_has)": "Zn at 1.61 Å (3 O), In at 1.86 Å (4 O); nearest O at 2.13 and 2.73 Å", "C_Q_MHz": {"r²SCAN": 0.072, "LAK": 0.074, "HSE06": 0.074}, "η": {"r²SCAN": 0.37, "LAK": 0.37, "HSE06": 0.37}}, {"nucleus": "¹⁷O of atom 136", "is": "the most changed O within 4 Å", "neighbours_(and_how_many_O_each_metal_has)": "Ga at 1.83 Å (4 O), Zn at 1.96 Å (3 O), In at 2.09 Å (5 O)", "from_the_defect_Å": 2.73, "in_the_perfect_film": "Ga at 1.89 Å (4 O), Zn at 2.03 Å (4 O), In at 2.23 Å (5 O), In at 2.39 Å (6 O)", "moved_from_there_Å": 0.6, "in_the_perfect_film_in_r²SCAN": {"C_Q_MHz": 4.4, "η": 0.28}, "C_Q_MHz": {"r²SCAN": 4.35, "LAK": 4.02, "HSE06": 4.53}, "η": {"r²SCAN": 0.88, "LAK": 0.91, "HSE06": 0.9}}, {"nucleus": "⁶⁷Zn of atom 68", "is": "the nearest metal to an H on metal", "neighbours": "O at 1.89, 1.96 and 2.05 Å; H at 1.61 Å; nearest metal In at 2.93 Å", "from_the_defect_Å": 1.61, "in_the_perfect_film": "O at 1.95, 1.97, 2.03 and 2.07 Å; nearest metal In at 3.10 Å", "moved_from_there_Å": 0.54, "in_the_perfect_film_in_r²SCAN": {"C_Q_MHz": -17.3, "η": 0.97}, "C_Q_MHz": {"r²SCAN": -23.7, "LAK": -24.2, "HSE06": -24.9}, "η": {"r²SCAN": 0.66, "LAK": 0.65, "HSE06": 0.64}}], "other_atoms_within_4_Å": {"columns": "the atom (and its neighbours), its distance from the defect in Å, C_Q in MHz in the perfect film in r²SCAN, the same here in r²SCAN, LAK and HSE06, and η here in r²SCAN", "rows": ["In 12 (4 O and 1 H, was 6 O) 1.86 -342 271 271 287 0.09", "O 104 (In3, was In2Zn) 2.13 -4.14 4.09 4.03 4.24 0.40", "O 127 (In2Zn2) 2.75 2.21 2.05 1.95 2.22 0.56", "O 108 (In2Ga2, was In2Ga) 2.86 -4.07 3.13 3.01 3.15 0.57", "O 117 (In3) 2.94 5.48 5.67 5.22 5.96 0.36", "O 98 (In3Ga) 2.94 2.30 -1.56 -1.48 -1.64 0.85", "In 7 (5 O) 2.97 -197 -198 -196 -208 0.33", "O 100 (In3) 3.19 3.10 3.76 3.47 3.97 0.70", "O 88 (In3Zn) 3.33 2.79 2.57 2.50 2.60 0.43", "In 13 (5 O) 3.43 -154 -260 -257 -276 0.75", "In 31 (6 O) 3.47 -110 -140 -138 -148 0.48", "O 93 (In2Ga) 3.65 -3.56 4.00 3.71 4.24 0.88", "O 107 (In3Zn) 3.77 0.84 -0.76 0.74 -0.79 0.96", "O 96 (In2Ga) 3.82 4.88 4.75 4.44 5.03 0.14", "In 17 (6 O, was 5 O) 3.83 205 -174 -173 -183 0.57", "In 10 (5 O) 3.90 -213 196 194 208 0.56", "Ga 43 (4 O) 3.98 19.0 10.0 10.0 10.5 0.49"]}, "run_times": ["r²SCAN ground state, with core levels and field gradients, in VASP, 2 runs (168 to 169 atoms): 463 to 1,169 s each on 16 vCPUs (AMD EPYC).", "LAK ground state, with core levels and field gradients, in VASP (169 atoms): 810 s on 16 vCPUs (AMD EPYC).", "HSE06 ground state, with core levels and field gradients, in VASP (169 atoms): 2,265 s on 16 vCPUs (AMD EPYC)."]}